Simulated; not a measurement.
{"formula": "CuAu6Zn5", "space_group": "Cmmm", "property": "plasma frequency and Fermi velocity", "method": {"name": "r²SCAN", "program": "The DFT code and BoltzTraP2 26.3.1", "known_error": "In our tests on 28 metals, its plasma frequencies missed the measured ones by 13% in the median and were mostly too high, most of all in the magnets Fe and FeSn, at 1.7 and 2.6 times the measured."}, "notes": ["The sums over the Fermi surface are at 300 K, without spin–orbit coupling. The plasma frequency is Drude's, unscreened. All electrons are taken to have one mean free path λ, which isn't calculated. Correlations that make electrons heavier are left out."], "caution": "Some of these results are doubtful; see the notes after them.", "structure": {"cell": {"a": 4.428, "b": 13.31, "c": 6.274}, "sites": [["Cu", "2a", 0, 0, 0], ["Au", "4l", 0, 0.5, 0.2517], ["Au", "8n", 0, 0.1661, 0.2473], ["Zn", "2d", 0, 0, 0.5], ["Zn", "4i", 0, 0.3365, 0], ["Zn", "4j", 0, 0.3316, 0.5]], "relaxed_in": "r²SCAN", "starting_structure": "a calculated one from the Alexandria database"}, "values": {"plasma_frequency_eV": 8.78, "rms_fermi_velocity_1e5_m_per_s": 13.5, "resistivity_times_mean_free_path_1e-16_ohm_m2": 8.86, "lowest_plasma_frequency_eV": 8.57, "highest_plasma_frequency_eV": 8.89, "resistivity_times_mean_free_path_along_best_axis_1e-16_ohm_m2": 8.66, "resistivity_times_mean_free_path_along_worst_axis_1e-16_ohm_m2": 9.27}, "ground_state": {"method": "r²SCAN", "program": "dft", "energy_above_hull_meV_per_atom": 5, "magnetic_order": "none"}, "notes_on_the_results": {"notes": ["The plasma frequency is 8.89 eV along a, 8.88 along c and 8.57 along b, with a root mean square of 8.78. On their own k-mesh, these sums have 0.25 states per eV and atom at the Fermi level.", "The resistivity times λ is 8.66 × 10⁻¹⁶ Ω m² along a, 8.67 along c and 9.27 along b, with a harmonic mean of 8.86.", "A check of the slopes at some points suggests that the interpolation makes the plasma frequency about 4% too low."]}, "run_times": {"this_property": ["r²SCAN single point with band energies, 24 runs (12 atoms, 270 k-points): from 12 s (bands at 83 k-points) to 43 s (bands at 926 k-points) on 16 vCPUs (AMD EPYC), summing to 11 min.", "BoltzTraP2, band interpolation and Boltzmann transport, 4 runs (12 atoms, 8 bands): from 13 s (83 irreducible k-points) to 23 s (1,283 irreducible k-points) on 4 vCPUs (AMD EPYC), summing to 71 s.", "BoltzTraP2, band interpolation and Boltzmann transport, 2 runs (12 atoms, 8 bands): 60 s (3,381 irreducible k-points) and 5.2 min (9,255 irreducible k-points) on 32 vCPUs (AMD EPYC).", "Together these used 6.3 vCPU-hours."]}}